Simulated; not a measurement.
{"formula": "C6H5Br3Se", "space_group": "C2/c", "property": "surface energy and band edges", "of": {"face": "(0 1 0)", "termination": "2 H, with 2 H at 0.10 Å, 4 C at 0.99 Å, C2H2 at 2.11 Å, C2H2 at 2.27 Å and 4 C at 3.39 Å beneath it as cut"}, "method": {"name": "r²SCAN+rVV10 on a slab, with HSE06 for the band edges that are marked so", "program": "dft", "known_error": "In our tests on ten faces, ionisation energies were on average 0.4 eV off in HSE06 and 0.8 in r²SCAN, and up to 1.1 and 1.7 too low (MgO), and seven faces' affinities 0.3 and 0.4 eV off on average, and up to 0.9 and 1.2; the surface energy is untested."}, "notes": ["Layers, chains or molecules can stay where the learned potential left them, with forces under the limit, so the outer atoms' moves are unsure.", "The cut isn't flat, but goes round some atoms.", "The cut breaks no bond between nearest neighbours.", "The slab is bare and stoichiometric. A learned potential (PET-OMat) chose its cut and starting positions, from which r²SCAN+rVV10 relaxed it, with its middle held. A reconstruction may have been missed.", "The remaining notes are on the crystal's structure and ground state.", "The gap in r²SCAN+rVV10 is typically 20 to 30% too narrow, by our tests."], "values": {"surface_energy_J_per_m2": 0.12, "ionisation_energy_eV": 5.32, "electron_affinity_eV": 3.5, "ionisation_energy_hse06_eV": 5.58, "electron_affinity_hse06_eV": 3.24, "gap_at_face_eV": 1.82, "tensile_surface_stress_averaged_over_directions_N_per_m": 0.0, "outer_atoms_move_out_from_slab_middle_A": {"H": -0.02}}, "structure": {"cell": {"a": 11.316, "b": 22.264, "c": 8.004, "beta": 110.8}, "sites": [["C", "8f", 0.0459, 0.131, 0.0245], ["C", "8f", 0.054, 0.2393, 0.0231], ["C", "8f", 0.0776, 0.2418, 0.544], ["C", "8f", 0.0851, 0.1346, 0.5427], ["C", "8f", 0.1153, 0.1842, 0.0577], ["C", "8f", 0.1484, 0.1894, 0.5771], ["H", "8f", 0.0938, 0.0881, 0.0505], ["H", "8f", 0.1079, 0.2806, 0.0464], ["H", "8f", 0.125, 0.285, 0.5719], ["H", "8f", 0.2178, 0.1817, 0.1096], ["H", "8f", 0.2507, 0.1912, 0.6297], ["Se", "8f", 0.1815, 0.0607, 0.5912], ["Br", "4e", 0, 0.6197, 0.25], ["Br", "4e", 0, 0.9995, 0.25], ["Br", "8f", 0.1779, 0.4139, 0.1132], ["Br", "8f", 0.1782, 0.4144, 0.5638]], "relaxed_in": "r²SCAN+rVV10", "starting_structure": "a measured one from the Crystallography Open Database", "slab": {"atoms": 120, "thickness_A": 22.3, "surface_cell": {"a": 8.0, "b": 11.32, "gamma": 110.8}}}, "ground_state": {"method": "r²SCAN+rVV10", "program": "dft", "energy_above_hull_meV_per_atom": 134, "magnetic_order": "none"}, "notes_on_the_results": {"notes": ["Another cut of this face gives 0.17 J/m²."]}, "run_times": {"this_property": ["The learned potential PET-OMat, first guess at the structure, which DFT may not use (60 atoms): 19 s on 4 vCPUs (AMD EPYC).", "The learned potential PET-OMat, screening and relaxations of candidate slabs, 4 runs: from 4.0 min (at most 128 atoms, 1 face) to 20 min (at most 128 atoms, 9 faces) on 16 vCPUs, summing to 45 min.", "r²SCAN+rVV10 relaxation in a fixed cell, 11 runs (4 k-points, cell with vacuum): from 29 s (60 atoms, 6 steps) to 5.7 min (180 atoms, 8 steps) on 16 vCPUs (Intel Xeon), summing to 19 min.", "r²SCAN+rVV10 single point, 19 runs: from 14 s (60 atoms, 4 k-points, cell with vacuum) to 95 s (180 atoms, 6 k-points, cell with vacuum) on 16 vCPUs (Intel Xeon), summing to 11 min.", "r²SCAN+rVV10 single point with band energies, 7 runs: from 11 s (60 atoms, 12 k-points, bands at 1 k-point) to 3.8 min (180 atoms, 4 k-points, bands at 14 k-points, cell with vacuum) on 16 vCPUs (Intel Xeon), summing to 11 min.", "HSE06 single point with band energies (60 atoms, 9 k-points, bands at 5 k-points): 43 s on 32 vCPUs (Intel Xeon).", "HSE06 single point, 5 runs (cell with vacuum): from 86 s (60 atoms, 4 k-points) to 4.2 min (120 atoms, 2 k-points) on 16 vCPUs (Intel Xeon), summing to 10 min.", "Together these used 26 vCPU-hours.", "These runs were for 6 cuts of its faces together."]}}